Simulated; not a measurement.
{"series": "the step X–Y + NH₃ → X–NH₂ + H–Y (X and Y are the bond's own atoms), at the bonds of one interface in a stack of monoclinic HfO₂(001) on amorphous SiO₂, at interface 1, monoclinic HfO₂(001) under amorphous SiO₂", "what_changes": "the bond", "about": "These values are gathered from the members' own records, and the series may have further members that aren't given here. A pair of members is compared in the methods that have both. The methods disagree on it if two put it in opposite orders, each by more than any stated margin, and it's otherwise too close to tell if one is within that margin. Signs are counted likewise. A percentage is null where the mean size is within the margin. Agreement between methods doesn't show that they're right.", "quantities": [{"quantity": "the barrier from the start, in eV", "methods_and_checks": ["Plane-wave PAW DFT, with waves that fade out about a cutoff of 510 eV and end at 561, the one k-point (¼, ¼, ¼) and 0.01 eV of Gaussian smearing. A learned potential proposed each route, and r²SCAN and HSE06 each relaxed its ends and its elastic band, unless a member's note says otherwise. The other hybrids are single points on HSE06's path, and the other functionals on r²SCAN's. Each member has its own lowest route, so the partner atoms can differ, as well as what the series changes. A route has a start and an end. Each is this route's own local minimum, with the reactants or the products side by side, and their lowest form can lie well under it. Against 10 measured activation energies of H₂'s reaction with dangling bonds and of the H's loss, with zero-point terms, HSE06 was 0.35 eV off on average (16% of their size). That missed our marks, but beat predicting no change between like cases. The others' mean misses were: HISS 0.36 eV (17%), r²SCAN 0.39 eV (18%). At the Si and Ge of a channel, its barriers counted from H₂ in the gas were on average 0.33 eV too low (21%), and its energies to free an H atom 0.48 eV too high (18%). Some of the measured barriers count from H₂ dissolved in the oxide, which could move that first error by 0.1 eV (6%) either way. Those are all in Si, SiGe, SiC or SiO₂, and no other material's, passivant's or step's energy was checked."], "members": [{"member": "one of the stack's own Hf–O bonds, at Hf47–O265, 0.3 Å into the monoclinic HfO₂ from interface 1, monoclinic HfO₂(001) under amorphous SiO₂", "note": "The two paths differ in whether Hf47–O117 changes, so some of the functionals' spread may come from that.", "HSE06": 2.22, "HISS": 2.37, "r²SCAN": 2.22, "r²SCAN+rVV10": 2.24, "RPBE": 2.06}, {"member": "one of the stack's own Si–O bonds, at Si171–O248, 0.6 Å into the amorphous SiO₂ from interface 1, monoclinic HfO₂(001) under amorphous SiO₂", "note": "In HSE06 and r²SCAN the step between the relaxed ends differs from its name, as Si171–O253 also breaks and O133–Si171 also forms. In r²SCAN the path passes a well of at least 0.20 eV, so it is more than one step, and only one of its tops was climbed.", "HSE06": 1.69, "HISS": 1.82, "r²SCAN": 1.6, "r²SCAN+rVV10": 1.56, "RPBE": 1.7}], "agreement": {"margin": 0.05, "all methods": {"on_each_member's_sign": {"agree": 2, "disagree": 0}, "on_each_pair's_order": {"agree": 1, "disagree": 0}}, "HISS against HSE06": {"on_each_member's_sign": {"agree": 2, "disagree": 0}, "on_each_pair's_order": {"agree": 1, "disagree": 0}, "mean_difference": 0.14, "mean_absolute_difference_as_percent_of_the_mean_size": 7.2, "mean_absolute_difference_in_changes_between_members_as_percent_of_their_mean_size": 3.8}, "r²SCAN against HSE06": {"on_each_member's_sign": {"agree": 2, "disagree": 0}, "on_each_pair's_order": {"agree": 1, "disagree": 0}, "mean_difference": -0.045, "mean_absolute_difference_as_percent_of_the_mean_size": 2.3, "mean_absolute_difference_in_changes_between_members_as_percent_of_their_mean_size": 17.0}, "r²SCAN+rVV10 against HSE06": {"on_each_member's_sign": {"agree": 2, "disagree": 0}, "on_each_pair's_order": {"agree": 1, "disagree": 0}, "mean_difference": -0.055, "mean_absolute_difference_as_percent_of_the_mean_size": 3.8, "mean_absolute_difference_in_changes_between_members_as_percent_of_their_mean_size": 28.3}, "RPBE against HSE06": {"on_each_member's_sign": {"agree": 2, "disagree": 0}, "on_each_pair's_order": {"agree": 1, "disagree": 0}, "mean_difference": -0.075, "mean_absolute_difference_as_percent_of_the_mean_size": 4.3, "mean_absolute_difference_in_changes_between_members_as_percent_of_their_mean_size": 32.1}}}, {"quantity": "the reverse barrier, in eV", "methods_and_checks": ["Plane-wave PAW DFT, with waves that fade out about a cutoff of 510 eV and end at 561, the one k-point (¼, ¼, ¼) and 0.01 eV of Gaussian smearing. A learned potential proposed each route, and r²SCAN and HSE06 each relaxed its ends and its elastic band, unless a member's note says otherwise. The other hybrids are single points on HSE06's path, and the other functionals on r²SCAN's. Each member has its own lowest route, so the partner atoms can differ, as well as what the series changes. A route has a start and an end. Each is this route's own local minimum, with the reactants or the products side by side, and their lowest form can lie well under it. Against 10 measured activation energies of H₂'s reaction with dangling bonds and of the H's loss, with zero-point terms, HSE06 was 0.35 eV off on average (16% of their size). That missed our marks, but beat predicting no change between like cases. The others' mean misses were: HISS 0.36 eV (17%), r²SCAN 0.39 eV (18%). At the Si and Ge of a channel, its barriers counted from H₂ in the gas were on average 0.33 eV too low (21%), and its energies to free an H atom 0.48 eV too high (18%). Some of the measured barriers count from H₂ dissolved in the oxide, which could move that first error by 0.1 eV (6%) either way. Those are all in Si, SiGe, SiC or SiO₂, and no other material's, passivant's or step's energy was checked."], "members": [{"member": "one of the stack's own Hf–O bonds, at Hf47–O265, 0.3 Å into the monoclinic HfO₂ from interface 1, monoclinic HfO₂(001) under amorphous SiO₂", "note": "The two paths differ in whether Hf47–O117 changes, so some of the functionals' spread may come from that.", "HSE06": 0.81, "HISS": 0.88, "r²SCAN": 0.75, "r²SCAN+rVV10": 0.74, "RPBE": 0.71}, {"member": "one of the stack's own Si–O bonds, at Si171–O248, 0.6 Å into the amorphous SiO₂ from interface 1, monoclinic HfO₂(001) under amorphous SiO₂", "note": "In HSE06 and r²SCAN the step between the relaxed ends differs from its name, as Si171–O253 also breaks and O133–Si171 also forms. In r²SCAN the path passes a well of at least 0.20 eV, so it is more than one step, and only one of its tops was climbed.", "HSE06": 1.32, "HISS": 1.42, "r²SCAN": 1.27, "r²SCAN+rVV10": 1.23, "RPBE": 1.41}], "agreement": {"margin": 0.05, "all methods": {"on_each_member's_sign": {"agree": 2, "disagree": 0}, "on_each_pair's_order": {"agree": 1, "disagree": 0}}, "HISS against HSE06": {"on_each_member's_sign": {"agree": 2, "disagree": 0}, "on_each_pair's_order": {"agree": 1, "disagree": 0}, "mean_difference": 0.085, "mean_absolute_difference_as_percent_of_the_mean_size": 8.0, "mean_absolute_difference_in_changes_between_members_as_percent_of_their_mean_size": 5.9}, "r²SCAN against HSE06": {"on_each_member's_sign": {"agree": 2, "disagree": 0}, "on_each_pair's_order": {"agree": 1, "disagree": 0}, "mean_difference": -0.055, "mean_absolute_difference_as_percent_of_the_mean_size": 5.2, "mean_absolute_difference_in_changes_between_members_as_percent_of_their_mean_size": 2.0}, "r²SCAN+rVV10 against HSE06": {"on_each_member's_sign": {"agree": 2, "disagree": 0}, "on_each_pair's_order": {"agree": 1, "disagree": 0}, "mean_difference": -0.08, "mean_absolute_difference_as_percent_of_the_mean_size": 7.5, "mean_absolute_difference_in_changes_between_members_as_percent_of_their_mean_size": 3.9}, "RPBE against HSE06": {"on_each_member's_sign": {"agree": 2, "disagree": 0}, "on_each_pair's_order": {"agree": 1, "disagree": 0}, "mean_difference": -0.005, "mean_absolute_difference_as_percent_of_the_mean_size": 8.9, "mean_absolute_difference_in_changes_between_members_as_percent_of_their_mean_size": 37.3}}}, {"quantity": "the reaction energy, in eV", "methods_and_checks": ["Plane-wave PAW DFT, with waves that fade out about a cutoff of 510 eV and end at 561, the one k-point (¼, ¼, ¼) and 0.01 eV of Gaussian smearing. A learned potential proposed each route, and r²SCAN and HSE06 each relaxed its ends and its elastic band, unless a member's note says otherwise. The other hybrids are single points on HSE06's path, and the other functionals on r²SCAN's. Each member has its own lowest route, so the partner atoms can differ, as well as what the series changes. A route has a start and an end. Each is this route's own local minimum, with the reactants or the products side by side, and their lowest form can lie well under it. Against 10 measured activation energies of H₂'s reaction with dangling bonds and of the H's loss, with zero-point terms, HSE06 was 0.35 eV off on average (16% of their size). That missed our marks, but beat predicting no change between like cases. The others' mean misses were: HISS 0.36 eV (17%), r²SCAN 0.39 eV (18%). At the Si and Ge of a channel, its barriers counted from H₂ in the gas were on average 0.33 eV too low (21%), and its energies to free an H atom 0.48 eV too high (18%). Some of the measured barriers count from H₂ dissolved in the oxide, which could move that first error by 0.1 eV (6%) either way. Those are all in Si, SiGe, SiC or SiO₂, and no other material's, passivant's or step's energy was checked."], "members": [{"member": "one of the stack's own Hf–O bonds, at Hf47–O265, 0.3 Å into the monoclinic HfO₂ from interface 1, monoclinic HfO₂(001) under amorphous SiO₂", "note": "The two paths differ in whether Hf47–O117 changes, so some of the functionals' spread may come from that.", "HSE06": 1.41, "HISS": 1.49, "r²SCAN": 1.47, "r²SCAN+rVV10": 1.49, "RPBE": 1.34}, {"member": "one of the stack's own Si–O bonds, at Si171–O248, 0.6 Å into the amorphous SiO₂ from interface 1, monoclinic HfO₂(001) under amorphous SiO₂", "note": "In HSE06 and r²SCAN the step between the relaxed ends differs from its name, as Si171–O253 also breaks and O133–Si171 also forms. In r²SCAN the path passes a well of at least 0.20 eV, so it is more than one step, and only one of its tops was climbed.", "HSE06": 0.37, "HISS": 0.4, "r²SCAN": 0.33, "r²SCAN+rVV10": 0.33, "RPBE": 0.3}], "agreement": {"margin": 0.05, "all methods": {"on_each_member's_sign": {"agree": 2, "disagree": 0}, "on_each_pair's_order": {"agree": 1, "disagree": 0}}, "HISS against HSE06": {"on_each_member's_sign": {"agree": 2, "disagree": 0}, "on_each_pair's_order": {"agree": 1, "disagree": 0}, "mean_difference": 0.055, "mean_absolute_difference_as_percent_of_the_mean_size": 6.2, "mean_absolute_difference_in_changes_between_members_as_percent_of_their_mean_size": 4.8}, "r²SCAN against HSE06": {"on_each_member's_sign": {"agree": 2, "disagree": 0}, "on_each_pair's_order": {"agree": 1, "disagree": 0}, "mean_difference": 0.01, "mean_absolute_difference_as_percent_of_the_mean_size": 5.6, "mean_absolute_difference_in_changes_between_members_as_percent_of_their_mean_size": 9.6}, "r²SCAN+rVV10 against HSE06": {"on_each_member's_sign": {"agree": 2, "disagree": 0}, "on_each_pair's_order": {"agree": 1, "disagree": 0}, "mean_difference": 0.02, "mean_absolute_difference_as_percent_of_the_mean_size": 6.7, "mean_absolute_difference_in_changes_between_members_as_percent_of_their_mean_size": 11.5}, "RPBE against HSE06": {"on_each_member's_sign": {"agree": 2, "disagree": 0}, "on_each_pair's_order": {"agree": 1, "disagree": 0}, "mean_difference": -0.07, "mean_absolute_difference_as_percent_of_the_mean_size": 7.9, "mean_absolute_difference_in_changes_between_members_as_percent_of_their_mean_size": 0.0}}}, {"quantity": "the top's height over the separated reactants, with the site neutral, any molecule in the gas and any carrier at the band edge of monoclinic HfO₂, in eV", "methods_and_checks": ["Plane-wave PAW DFT, with waves that fade out about a cutoff of 510 eV and end at 561, the one k-point (¼, ¼, ¼) and 0.01 eV of Gaussian smearing. A learned potential proposed each route, and r²SCAN and HSE06 each relaxed its ends and its elastic band, unless a member's note says otherwise. The other hybrids are single points on HSE06's path, and the other functionals on r²SCAN's. Each member has its own lowest route, so the partner atoms can differ, as well as what the series changes. A route has a start and an end. Each is this route's own local minimum, with the reactants or the products side by side, and their lowest form can lie well under it. Against 10 measured activation energies of H₂'s reaction with dangling bonds and of the H's loss, with zero-point terms, HSE06 was 0.35 eV off on average (16% of their size). That missed our marks, but beat predicting no change between like cases. The others' mean misses were: HISS 0.36 eV (17%), r²SCAN 0.39 eV (18%). At the Si and Ge of a channel, its barriers counted from H₂ in the gas were on average 0.33 eV too low (21%), and its energies to free an H atom 0.48 eV too high (18%). Some of the measured barriers count from H₂ dissolved in the oxide, which could move that first error by 0.1 eV (6%) either way. Those are all in Si, SiGe, SiC or SiO₂, and no other material's, passivant's or step's energy was checked."], "members": [{"member": "one of the stack's own Hf–O bonds, at Hf47–O265, 0.3 Å into the monoclinic HfO₂ from interface 1, monoclinic HfO₂(001) under amorphous SiO₂", "note": "The two paths differ in whether Hf47–O117 changes, so some of the functionals' spread may come from that.", "HSE06": 1.5, "HISS": 1.5, "r²SCAN": 1.23, "r²SCAN+rVV10": 0.94, "RPBE": 2.01}, {"member": "one of the stack's own Si–O bonds, at Si171–O248, 0.6 Å into the amorphous SiO₂ from interface 1, monoclinic HfO₂(001) under amorphous SiO₂", "note": "In HSE06 and r²SCAN the step between the relaxed ends differs from its name, as Si171–O253 also breaks and O133–Si171 also forms. In r²SCAN the path passes a well of at least 0.20 eV, so it is more than one step, and only one of its tops was climbed.", "HSE06": 1.69, "HISS": 1.77, "r²SCAN": 1.39, "r²SCAN+rVV10": 1.1, "RPBE": 2.04}], "agreement": {"margin": 0.05, "all methods": {"on_each_member's_sign": {"agree": 2, "disagree": 0}, "on_each_pair's_order": {"agree": 0, "disagree": 0, "too_close_to_tell": 1}}, "HISS against HSE06": {"on_each_member's_sign": {"agree": 2, "disagree": 0}, "on_each_pair's_order": {"agree": 1, "disagree": 0}, "mean_difference": 0.04, "mean_absolute_difference_as_percent_of_the_mean_size": 2.5, "mean_absolute_difference_in_changes_between_members_as_percent_of_their_mean_size": 42.1}, "r²SCAN against HSE06": {"on_each_member's_sign": {"agree": 2, "disagree": 0}, "on_each_pair's_order": {"agree": 1, "disagree": 0}, "mean_difference": -0.285, "mean_absolute_difference_as_percent_of_the_mean_size": 17.9, "mean_absolute_difference_in_changes_between_members_as_percent_of_their_mean_size": 15.8}, "r²SCAN+rVV10 against HSE06": {"on_each_member's_sign": {"agree": 2, "disagree": 0}, "on_each_pair's_order": {"agree": 1, "disagree": 0}, "mean_difference": -0.575, "mean_absolute_difference_as_percent_of_the_mean_size": 36.1, "mean_absolute_difference_in_changes_between_members_as_percent_of_their_mean_size": 15.8}, "RPBE against HSE06": {"on_each_member's_sign": {"agree": 2, "disagree": 0}, "on_each_pair's_order": {"agree": 0, "disagree": 0, "too_close_to_tell": 1}, "mean_difference": 0.43, "mean_absolute_difference_as_percent_of_the_mean_size": 27.0, "mean_absolute_difference_in_changes_between_members_as_percent_of_their_mean_size": 84.2}}}]}